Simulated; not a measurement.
{"formula": "SrPtF5", "space_group": "C2/c", "property": "electric field gradients and quadrupole couplings", "method": {"name": "r²SCAN", "program": "dft", "known_error": "These runs use's own PAW data, which differ from the ground state's."}, "notes": ["The gradients are for atoms at rest. Vzz is the tensor's principal value of largest size. A coupling is the size of eQVzz/h, for the isotope's tabulated quadrupole moment Q (Stone, IAEA, INDC(NDS)-0833, 2021). A site's number counts its element's sites in the structure's order.", "Spin–orbit coupling is left out, which can move the gradients at and beside Pt. In our tests it moved some heavy elements' by next to nothing, and Bi's in Bi₂Se₃ by over half."], "caution": "Some of these results are doubtful; see the notes after them.", "structure": {"cell": {"a": 9.654, "b": 6.5, "c": 8.668, "beta": 116.71}, "sites": [["Sr", "4e", 0, 0.4541, 0.25], ["Pt", "4a", 0, 0, 0], ["F", "4e", 0, 0.064, 0.25], ["F", "8f", 0.0073, 0.3029, 0.9797], ["F", "8f", 0.2273, 0.0136, 0.6148]], "relaxed_in": "r²SCAN", "starting_structure": "a calculated one from the Alexandria database"}, "values": {"sites": {"Sr": {"Vzz_1e21_V_per_m2": 3.4, "asymmetry": 0.92, "Vzz_axis": "along b (towards a neighbouring F)", "isotope": "87Sr", "quadrupole_coupling_size_MHz": 25.1, "highest_NQR_line_MHz": 3.88}, "Pt": {"Vzz_1e21_V_per_m2": null}, "F1": {"Vzz_1e21_V_per_m2": 19.8, "asymmetry": 0.19}, "F2": {"Vzz_1e21_V_per_m2": 16.3, "asymmetry": 0.22}, "F3": {"Vzz_1e21_V_per_m2": 18.5, "asymmetry": 0.02}}}, "ground_state": {"method": "r²SCAN", "program": "dft", "energy_above_hull_meV_per_atom": 131, "magnetic_order": "none"}, "notes_on_the_results": {"notes": ["In 10²¹ V/m², Vzz comes out as −18.2 (asymmetry 0.40) at Pt. That isn't given as a value, since it's what is left of large parts that cancel, on which our codes have disagreed.", "At F1, F2 and F3, a coarser mesh of k-points may change the gradient by up to a quarter, or by 0.04 × 10²¹ V/m² where it is small.", "Where the asymmetry is near 1, Vzz's sign and axis say little.", "The remaining notes are on the crystal's structure and ground state.", "The ground state's bands, in r²SCAN, touch or overlap only slightly, and that functional can close a real gap."]}, "run_times": {"this_property": ["r²SCAN single point with electric field gradients (14 atoms, 768 k-points): 87 s on 4 vCPUs (Intel Xeon).", "r²SCAN single point with electric field gradients on a coarser k-mesh as a check (14 atoms, 360 k-points): 67 s on 4 vCPUs (Intel Xeon).", "Together these used 10 vCPU-minutes."]}}